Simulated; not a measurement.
{"formula": "NaLiB2N2H10", "space_group": "P-1", "property": "band gap under pressure", "method": {"name": "r²SCAN+rVV10, from cells of slightly less and more volume with the shape and atoms relaxed, at 0 K", "program": "dft", "known_error": "In our tests of r²SCAN on nine mostly stiff crystals without moments, the gap's dE/d ln V was on average 1.0 eV from the measured one and its dE/dP 7 meV per GPa, though a soft crystal's error per GPa can be many times that."}, "notes": ["The remaining notes are on the crystal's structure and ground state.", "The gap in r²SCAN+rVV10 is typically 20 to 30% too narrow, by our tests."], "caution": "Some of these results are doubtful; see the notes after them.", "values": {"gap_slope_with_pressure_meV_per_GPa": 63.2, "gap_slope_with_log_volume_eV": -0.97, "least_direct_gap_slope_with_log_volume_eV": null, "hydrostatic_bulk_modulus_GPa": 15.3}, "structure": {"cell": {"a": 4.867, "b": 6.816, "c": 8.739, "alpha": 102.79, "beta": 102.88, "gamma": 102.53}, "sites": [["Na", "2i", 0.1581, 0.2684, 0.4799], ["Li", "2i", 0.4766, 0.0569, 0.8651], ["B", "2i", -0.0078, 0.8708, 0.2567], ["B", "2i", 0.3962, 0.6748, 0.7019], ["N", "2i", 0.1539, 0.7517, 0.1522], ["N", "2i", 0.5412, 0.7744, 0.8893], ["H", "2i", 0.0342, 0.9703, 0.7851], ["H", "2i", 0.1388, 0.5748, 0.6758], ["H", "2i", 0.14, 0.927, 0.4003], ["H", "2i", 0.2113, 0.6392, 0.2013], ["H", "2i", 0.0228, 0.6725, 0.0373], ["H", "2i", 0.2566, 0.2317, 0.7511], ["H", "2i", 0.2371, 0.1824, 0.0899], ["H", "2i", 0.4017, 0.812, 0.6303], ["H", "2i", 0.5002, 0.3387, 0.0534], ["H", "2i", 0.5257, 0.554, 0.642]], "relaxed_in": "r²SCAN+rVV10", "starting_structure": "a measured one from the Crystallography Open Database"}, "ground_state": {"method": "r²SCAN+rVV10", "program": "dft", "energy_above_hull_meV_per_atom": 35, "band_gap_eV": 4.47, "magnetic_order": "none"}, "notes_on_the_results": {"notes": ["With 2% less and more volume (steps of 0.02 in ln V), and the shape and atoms relaxed, the pressure changes by +0.35 and −0.26 GPa, which is a bulk modulus of 15.3 GPa. Each 1% of volume changes a by 0.41%, b by 0.68% and c by 0.21%, and the angles too.", "The r²SCAN+rVV10 gap changes by +20 meV when squeezed and by −19 meV when stretched, so dE/d ln V is −0.97 eV and dE/dP is 63.2 meV per GPa.", "The least direct gap changes by +66 meV when squeezed and by −58 meV when stretched. Those make no single slope. The squeezed side alone gives a dE/d ln V of −3.30 eV and the stretched side −2.88, and neither counts as a result.", "A slope of under 1 eV in the volume is within the method's error, so even its sign is unsure.", "The remaining notes are on the crystal's structure and ground state.", "Its volume ends 9% smaller than in the measured structure from which it began, which is beyond the usual error.", "Learned potentials relaxed some other structures of this formula and put them higher, and DFT didn't calculate them, so one may still be lower."]}, "run_times": {"this_property": ["r²SCAN+rVV10 relaxation in a fixed cell, 11 runs (32 atoms, 160 k-points): from 15 s (2 steps) to 39 s (6 steps) on 16 vCPUs (AMD EPYC), summing to 5.5 min.", "r²SCAN+rVV10 single point with band energies, 3 runs (32 atoms): from 8 s (45 k-points, bands at 70 k-points) to 9 s (40 k-points, bands at 84 k-points) on 16 vCPUs (AMD EPYC), summing to 26 s.", "Together these used 95 vCPU-minutes."]}}